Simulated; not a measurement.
{"formula": "ZrOS", "space_group": "P2_13", "property": "point defect", "of": {"defect": "S vacancy"}, "method": {"name": "HSE06 supercell at one k-point, with the atoms held where r²SCAN left them after a search in PBEsol, and corrected for its size", "program": "VASP 6.6.1, with our DFT code for the band gap and the permittivities, and pydefect 0.10.1 for the correction", "known_error": "Seven anion vacancies' levels were 0.5 eV from measured ones on average."}, "notes": ["Charges from +2 to 0 were calculated, in a supercell of 48 atoms whose images lie 9.9 Å apart. There, at one mean-value k-point, away from Γ, VASP relaxed five defect structures with PBEsol, and then, with r²SCAN, the best at each charge that the defect held. A relaxation stops, often at its first step in the second functional, once it is predicted to gain under 4 meV more in the first or 8 meV in the second, and that gain is counted. One that runs out of steps may have up to 50 meV left. The size correction (after Kumagai and Oba) uses a static permittivity of 16.9.", "The remaining notes are on the crystal's structure and ground state.", "The gap in r²SCAN is typically 20 to 30% too narrow, by our tests."], "caution": "Some of these results are doubtful; see the notes after them.", "structure": {"cell": {"a": 5.723}, "sites": [["Zr", "4a", 0.3213, 0.3213, 0.3213], ["O", "4a", 0.905, 0.905, 0.905], ["S", "4a", 0.5821, 0.5821, 0.5821]], "relaxed_in": "r²SCAN", "starting_structure": "a measured one from the Crystallography Open Database"}, "values": {"host_band_gap_eV": 3.54, "stable_charges": [2, 1, 0], "further_charges_may_be_stable": true, "transition_levels": [{"charges": "+2/+1", "above_valence_band_eV": 2.23, "below_conduction_band_eV": 1.31}, {"charges": "+1/0", "above_valence_band_eV": 2.63, "below_conduction_band_eV": 0.91}]}, "ground_state": {"method": "r²SCAN", "program": "our DFT code", "energy_above_hull_meV_per_atom": 0, "magnetic_order": "none"}, "notes_on_the_results": {"notes": ["VASP then ran HSE06 on three of the defect's structures and on the perfect cell, with the atoms held. Those are the states that were stable in r²SCAN or might become so, and the hybrid hasn't tested any other charge. The valence-band top is the perfect cell's highest level, moved by r²SCAN's step from its k-point to the true top, and the gap of 3.5 eV is HSE06's by our DFT code.", "As the Fermi level rises through the gap, the defect's charge goes from +2 to +1, then 0. (+2/+1) lies 2.23 eV above the valence-band top and 1.31 eV below the conduction-band bottom. (+1/0) lies 2.63 eV above the valence-band top and 0.91 eV below the conduction-band bottom. No negative state was found to be stable in the gap.", "Counting from the valence-band top, the study from r²SCAN's energies, in the same gap, has (+2/+1) at 2.15 eV; (+1/0) at 2.56 eV.", "At a charge of +2, its 4 nearest Zr (at first 2.59 to 2.74 Å away) move about 0.2 Å outwards, and its 6 nearest O (at first 2.97 to 3.11 Å away) move about 0.15 Å inwards. At a charge of +1, with one unpaired electron and 44% of the atoms' spin on one Zr, its 4 nearest Zr (at first 2.59 to 2.74 Å away) move about 0.1 Å outwards, and its 6 nearest O (at first 2.97 to 3.11 Å away) move about 0.1 Å inwards. At a charge of 0, its 4 nearest Zr (at first 2.59 to 2.74 Å away) move by under 0.05 Å on average, and its 6 nearest O (at first 2.97 to 3.11 Å away) move about 0.05 Å inwards.", "No run was made at a negative charge, since the search stops where PBEsol shows no level of the defect's own for more electrons, so such a state isn't ruled out.", "HSE06 often makes so wide a gap too narrow, by a few tenths of an eV or, in the widest, by over 2 eV, so levels may lie further from one edge or both than is given, and one just inside the true gap may be missed.", "The remaining notes are on the crystal's structure and ground state.", "An estimate puts this formula's other structure higher. It rests on a stored DFT result in our DFT code's r²SCAN+rVV10, shifted by a fit to the scale of our DFT code's r²SCAN. Only the shift depends on a structure that a learned potential relaxed."]}, "run_times": {"this_property": ["Our DFT code, r²SCAN single point (12 atoms, 54 k-points): 7 s on 4 vCPUs (AMD EPYC).", "Our DFT code, HSE06 single point with band energies (12 atoms, 54 k-points, bands at 3 k-points): 35 s on 16 vCPUs (AMD EPYC).", "Our DFT code, r²SCAN single point with band energies (12 atoms, 5×5×5 k-mesh, bands at 4 k-points): 8 s on 4 vCPUs (AMD EPYC).", "Our DFT code, r²SCAN DFPT Γ-point phonons, permittivity and Born charges with their ground state (12 atoms, 54 k-points, further k-points of its own for the field's response): 15 s on 16 vCPUs (AMD EPYC).", "pydefect, finite-size charge corrections, 7 runs: 2 to 3 s each on 4 vCPUs (Intel Xeon), summing to 15 s.", "Its runs, timed or not, include those on the perfect crystal, and the semilocal search for the defect's structures."]}}